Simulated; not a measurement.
{"formula": "TiRhIr2", "space_group": "P4/mmm", "property": "plasma frequency and Fermi velocity", "method": {"name": "r²SCAN", "program": "The DFT code and BoltzTraP2 26.3.1", "known_error": "In our tests on 28 metals, its plasma frequencies missed the measured ones by 13% in the median and were mostly too high, most of all in the magnets Fe and FeSn, at 1.7 and 2.6 times the measured."}, "notes": ["BoltzTraP2 interpolated the bands from 322 irreducible k-points. The sums over the Fermi surface are at 300 K, without spin–orbit coupling. The plasma frequency is Drude's, unscreened. All electrons are taken to have one mean free path λ, which isn't calculated. Correlations that make electrons heavier are left out."], "values": {"plasma_frequency_eV": 6.05, "rms_fermi_velocity_1e5_m_per_s": 5.35, "resistivity_times_mean_free_path_1e-16_ohm_m2": 7.76, "lowest_plasma_frequency_eV": 5.58, "highest_plasma_frequency_eV": 6.28, "resistivity_times_mean_free_path_along_best_axis_1e-16_ohm_m2": 7.29, "resistivity_times_mean_free_path_along_worst_axis_1e-16_ohm_m2": 8.88}, "structure": {"cell": {"a": 3.84, "c": 3.842}, "sites": [["Ti", "1a", 0, 0, 0], ["Rh", "1c", 0.5, 0.5, 0], ["Ir", "2e", 0, 0.5, 0.5]], "relaxed_in": "r²SCAN", "starting_structure": "a calculated one from the Open Quantum Materials Database"}, "ground_state": {"method": "r²SCAN", "program": "dft", "energy_above_hull_meV_per_atom": 0, "magnetic_order": "none"}, "notes_on_the_results": {"notes": ["The plasma frequency is 6.28 eV in the ab plane and 5.58 along c, with a root mean square of 6.05. On their own k-mesh, these sums have 0.69 states per eV and atom at the Fermi level.", "The resistivity times λ is 7.29 × 10⁻¹⁶ Ω m² in the ab plane and 8.88 along c, with a harmonic mean of 7.76."]}, "run_times": {"this_property": ["r²SCAN single point with band energies, 3 runs (4 atoms, 686 k-points): from 10 s (bands at 135 k-points) to 14 s (bands at 322 k-points) on 4 vCPUs (AMD EPYC), summing to 37 s.", "BoltzTraP2, band interpolation and Boltzmann transport, 2 runs (4 atoms, 7 bands): 8 s (135 irreducible k-points) and 10 s (322 irreducible k-points) on 4 vCPUs (AMD EPYC).", "Together these used 3.7 vCPU-minutes."]}}